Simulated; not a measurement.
{"formula": "MgRuGa2", "space_group": "P2_1/c", "property": "Mössbauer parameters", "of": {"nucleus": "99Ru"}, "method": {"name": "r²SCAN", "program": "dft", "known_error": "In our tests its isomer shifts missed 11 measured ones by 0.06 mm/s on average, of a range of 1.9."}, "notes": ["The parameters are for atoms at rest. Velocities are for the γ ray of 89.4 keV. The coupling is eQVzz, for the excited level's tabulated quadrupole moment Q of +231 mb (Stone, IAEA, INDC(NDS)-0833, 2021).", "The isomer shift is against Ru metal, from the density at the nucleus by a straight line that is fitted to the measured shifts of 11 sites. Four of those are complex ions, which we calculated in salts of our own choice. We haven't compared this nucleus's calculated couplings with measured ones."], "values": {"sites": {"Ru": {"isomer_shift_mm_per_s": -0.37, "quadrupole_coupling_mm_per_s": -0.41, "Vzz_1e21_V_per_m2": -5.29, "asymmetry": 0.08, "Vzz_axis": "at 74° to its shortest bond (to Ga)"}}}, "structure": {"cell": {"a": 5.272, "b": 7.419, "c": 8.318, "beta": 125.97}, "sites": [["Mg", "4e", 0.1859, 0.0463, 0.3004], ["Ru", "4e", 0.3017, 0.1037, 0.6948], ["Ga", "4e", 0.2115, 0.7201, 0.0823], ["Ga", "4e", 0.3894, 0.1409, 0.0274]], "relaxed_in": "r²SCAN", "starting_structure": "a guess, made by putting other elements into another crystal's structure, and relaxing or resizing it with learned potentials"}, "ground_state": {"method": "r²SCAN", "program": "dft", "energy_above_hull_meV_per_atom": 0, "magnetic_order": "none"}, "notes_on_the_results": {"notes": ["By Löwdin's projections, Ru's d orbitals hold 7.74 electrons, and dxy + dx²−y² − (dxz + dyz)/2 − dz² is −0.10, with z along the axis of Vzz. These counts move charge from anions to cations, so they compare only between sites with like neighbours, and to about 0.03 electron. A positive imbalance makes Vzz more positive, but uneven p orbitals, which aren't counted, often outweigh it."]}, "run_times": {"this_property": ["r²SCAN single point with electric field gradients, 2 runs (16 atoms): 21 s (350 k-points) and 38 s (720 k-points) on 16 vCPUs (AMD EPYC).", "r²SCAN single point (16 atoms, 350 k-points): 26 s on 16 vCPUs (AMD EPYC).", "Together these used 23 vCPU-minutes."]}}